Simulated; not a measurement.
{"formula": "MgAu4Al", "space_group": "C2/m", "property": "electric field gradients and quadrupole couplings", "method": {"name": "r²SCAN", "program": "dft", "known_error": "These runs use's own PAW data, which differ from the ground state's."}, "notes": ["The gradients are for atoms at rest. Vzz is the tensor's principal value of largest size. A coupling is the size of eQVzz/h, for the isotope's tabulated quadrupole moment Q (Stone, IAEA, INDC(NDS)-0833, 2021). A site's number counts its element's sites in the structure's order.", "Spin–orbit coupling is left out, which can move the gradients at and beside Au. In our tests it moved some heavy elements' by next to nothing, and Bi's in Bi₂Se₃ by over half."], "caution": "Some of these results are doubtful; see the notes after them.", "structure": {"cell": {"a": 9.701, "b": 3.276, "c": 6.841, "beta": 110.85}, "sites": [["Mg", "2a", 0, 0, 0], ["Au", "4i", 0.3316, 0, 0.1819], ["Au", "4i", 0.3547, 0, 0.6596], ["Al", "2c", 0, 0, 0.5]], "relaxed_in": "r²SCAN", "starting_structure": "a guess, made by putting other elements into another crystal's structure, and relaxing or resizing it with learned potentials"}, "values": {"sites": {"Mg": {"Vzz_1e21_V_per_m2": 0.42, "asymmetry": 0.72, "isotope": "25Mg", "quadrupole_coupling_size_MHz": 2.01, "highest_NQR_line_MHz": 0.557}, "Au1": {"Vzz_1e21_V_per_m2": -12.9, "asymmetry": 0.3, "Vzz_axis": "along its bonds to Au and Mg", "isotope": "197Au", "quadrupole_coupling_size_MHz": 171, "highest_NQR_line_MHz": 86.8}, "Au2": {"Vzz_1e21_V_per_m2": -13.1, "asymmetry": 0.21, "Vzz_axis": "towards a neighbouring Au", "isotope": "197Au", "quadrupole_coupling_size_MHz": 173, "highest_NQR_line_MHz": 87.4}, "Al": {"Vzz_1e21_V_per_m2": 0.95, "asymmetry": 0.98, "isotope": "27Al", "quadrupole_coupling_size_MHz": 3.38, "highest_NQR_line_MHz": 0.898}}}, "ground_state": {"method": "r²SCAN", "program": "dft", "energy_above_hull_meV_per_atom": 7, "magnetic_order": "none"}, "notes_on_the_results": {"notes": ["By Löwdin's projections in the DFT code, Au1's d orbitals hold 9.74 electrons, and dxy + dx²−y² − (dxz + dyz)/2 − dz² is +0.01, with z along the axis of Vzz; Au2's d orbitals hold 9.72 electrons, and dxy + dx²−y² − (dxz + dyz)/2 − dz² is +0.01, with z along the axis of Vzz. These counts move charge from anions to cations, so they compare only between sites with like neighbours, and to about 0.03 electron. A positive imbalance makes Vzz more positive, but uneven p orbitals, which aren't counted, often outweigh it.", "The gradient at Au1 and Au2 is less sure than the known error says. Those of linear gold(I) were 11 to 38% too small, and those of square-planar gold(III) up to 1.9 mm/s off, most of all where the measured one is near zero.", "At Mg and Al, a coarser mesh of k-points may change the gradient by up to a quarter, or by 0.04 × 10²¹ V/m² where it is small.", "Where the asymmetry is near 1, Vzz's sign and axis say little."]}, "run_times": {"this_property": ["r²SCAN single point with electric field gradients (6 atoms, 3,888 k-points): 33 s on 16 vCPUs (Intel Xeon).", "r²SCAN single point with electric field gradients on a coarser k-mesh as a check (6 atoms, 1,920 k-points): 2.1 min on 4 vCPUs (Intel Xeon).", "r²SCAN single point (6 atoms, 972 k-points): 38 s on 4 vCPUs (AMD EPYC).", "Together these used 20 vCPU-minutes."]}}